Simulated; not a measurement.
{"formula": "C10H17N3O5S", "space_group": "P2_1", "property": "Bader charges", "method": {"name": "r²SCAN+rVV10, with Bader's analysis of the density", "program": "our DFT code", "known_error": "In our tests on over 100 crystals, our DFT code's and VASP's mean charges of an element differed by 0.01 e in the median, and by about 0.3 e at most, in perchlorates, where our DFT code's match a calculation with all the electrons."}, "notes": ["Sites are numbered by element in the order of the structure's list, and are given only where an element's atoms differ by 0.05 e or more.", "A Bader charge is not an oxidation state: in a salt it's usually smaller, and in an alloy it also counts how the atoms share the space.", "Our own script averages the atoms' charges, and gives any maximum of the density on a bond between two like atoms of a non-metal or metalloid to those atoms.", "The remaining notes are on the crystal's structure and ground state.", "In a crystal of molecules, the gap in r²SCAN+rVV10 was typically 35 to 45% narrower than by G₀W₀ in our tests."], "structure": {"cell": {"a": 4.599, "b": 10.158, "c": 13.464, "beta": 98.41}, "sites": [["C", "2a", 0.0191, 0, 0.4611], ["C", "2a", 0.0745, 0.4666, 0.6386], ["C", "2a", 0.0566, 0.0271, 0.2865], ["C", "2a", 0.0715, 0.8988, 0.8424], ["C", "2a", 0.1706, 0.68, 0.2967], ["C", "2a", 0.236, 0.0948, 0.4875], ["C", "2a", 0.2759, 0.5505, 0.2589], ["C", "2a", 0.2795, 0.1232, 0.3103], ["C", "2a", 0.3602, 0.1566, 0.4124], ["C", "2a", 0.4108, 0.1807, 0.231], ["H", "2a", -0.0147, 0.7179, 0.2445], ["H", "2a", 0.0293, 0.92, 0.6926], ["H", "2a", 0.1045, 0.669, 0.3707], ["H", "2a", 0.2014, 0.4407, 0.8232], ["H", "2a", 0.2451, 0.3937, 0.6583], ["H", "2a", 0.2648, 0.3873, 0.4867], ["H", "2a", 0.3038, 0.1219, 0.5651], ["H", "2a", 0.3456, 0.7531, 0.302], ["H", "2a", 0.3136, 0.1013, 0.9762], ["H", "2a", 0.3289, 0.1481, 0.155], ["H", "2a", 0.3581, 0.563, 0.1877], ["H", "2a", 0.3684, 0.763, 0.9072], ["H", "2a", 0.3574, 0.7807, 0.6202], ["H", "2a", 0.354, 0.5926, 0.0294], ["H", "2a", 0.3326, 0.8997, 0.1396], ["H", "2a", 0.4547, 0.5096, 0.3125], ["H", "2a", 0.4794, 0.2872, 0.8974], ["O", "2a", -0.0193, 0.9978, 0.1891], ["O", "2a", 0.0957, 0.4421, 0.4626], ["O", "2a", 0.4424, 0.7537, 0.5601], ["O", "2a", 0.4798, 0.355, 0.8452], ["O", "2a", 0.4911, 0.1557, 0.9808], ["N", "2a", 0.0422, 0.4534, 0.2443], ["N", "2a", 0.2807, 0.8065, 0.8407], ["N", "2a", 0.3791, 0.7672, 0.7544], ["S", "2a", 0.025, 0.4354, 0.0428]], "relaxed_in": "r²SCAN+rVV10", "starting_structure": "a measured one from the Crystallography Open Database"}, "values": {"mean_charges_e": {"C": 0.36, "H": 0.34, "O": -1.23, "N": -1.01, "S": -0.16}, "charges_of_unlike_sites_e": {"C1": 0.53, "C2": 0.01, "C3": 0.6, "C4": 0.91, "C5": -0.02, "C6": 0.02, "C7": 0.39, "C8": 0.03, "C9": 0.54, "C10": 0.62, "H1": 0.02, "H2": 0.47, "H3": 0.03, "H4": 0.66, "H5": 0.07, "H6": 0.62, "H7": 0.06, "H8": 0.03, "H9": 0.59, "H10": 0.1, "H11": 0.06, "H12": 0.51, "H13": 0.63, "H14": 0.59, "H15": 0.61, "H16": 0.02, "H17": 0.64, "O1": -1.25, "O2": -1.2, "O3": -1.2, "O4": -1.25, "O5": -1.24, "N1": -1.3, "N2": -0.89, "N3": -0.84}, "mean_basin_volumes_Å3": {"C": 8.7, "H": 4.1, "O": 16.9, "N": 12.3, "S": 30.7}}, "ground_state": {"method": "r²SCAN+rVV10", "program": "our DFT code", "energy_above_hull_meV_per_atom": 177, "magnetic_order": "none"}, "run_times": {"this_property": ["Our DFT code, r²SCAN+rVV10 single point with Bader charges (72 atoms, 72 k-points): 64 s on 16 vCPUs (Intel Xeon)."]}}